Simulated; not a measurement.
{"formula": "Na2ReBr6", "space_group": "R-3", "property": "electric field gradients and quadrupole couplings", "method": {"name": "r²SCAN+rVV10", "program": "dft", "known_error": "In our tests on 74 crystals, none a known magnet or with a U, 83 quadrupole couplings lay typically 10% from the measured ones, but small ones can be far off, and in four salts with nearly degenerate d orbitals Fe's Mössbauer splittings were mostly 1.6 to 3 times too large."}, "notes": ["The gradients are for atoms at rest. Vzz is the tensor's principal value of largest size. A coupling is the size of eQVzz/h, for the isotope's tabulated quadrupole moment Q (Stone, IAEA, INDC(NDS)-0833, 2021). The gradients are calculated with harder PAW data than usual, which can change the gradients at elements other than Re by about a tenth.", "Spin–orbit coupling is left out, which can move the gradients at and beside Re. In our tests it moved some heavy elements' by next to nothing, and Bi's in Bi₂Se₃ by over half.", "The gradients are those of the magnetic state, whose order, uneven filling of the orbitals or slight distortion can give a site a gradient or an asymmetry that the structure's symmetry forbids. Where it makes a site's atoms differ, the largest is given. An NQR line leaves out the hyperfine field of that order, which would split it.", "The remaining notes are on the crystal's structure and ground state.", "Without a U, the gap in r²SCAN+rVV10 of a compound with moments on an open d shell can be several times too narrow.", "With spin–orbit coupling a gap in r²SCAN+rVV10 is usually too narrow, so it needn't be nearer the real one than the gap without.", "The magnetic orders were compared without spin–orbit coupling, which is strong on Re, and can change which is lowest.", "r²SCAN+rVV10 can choose the wrong magnetic order, or give one to a crystal that really has none."], "structure": {"cell": {"a": 7.028, "c": 17.907}, "sites": [["Na", "6c", 0, 0, 0.3163], ["Re", "3a", 0, 0, 0], ["Br", "18f", 0.0315, 0.3059, 0.0826]], "relaxed_in": "r²SCAN+rVV10", "starting_structure": "a calculated one, made by putting other elements into a structure from the Materials Project or the Crystallography Open Database and relaxing it with the learned potential PET-OMat"}, "values": {"sites": {"Na": {"Vzz_1e21_V_per_m2": 0.27, "asymmetry": 0.02, "isotope": "23Na", "quadrupole_coupling_size_MHz": 0.674, "highest_NQR_line_MHz": 0.337}, "Re": {"Vzz_1e21_V_per_m2": -0.69, "asymmetry": 0.45, "Vzz_axis": "at 48° to its shortest bond (to Br)", "isotope": "187Re", "quadrupole_coupling_size_MHz": 32.2, "highest_NQR_line_MHz": 9.3}, "Br": {"Vzz_1e21_V_per_m2": 31.9, "asymmetry": 0.04, "isotope": "79Br", "quadrupole_coupling_size_MHz": 238, "highest_NQR_line_MHz": 119}}}, "ground_state": {"method": "r²SCAN+rVV10", "program": "dft", "energy_above_hull_meV_per_atom": 0, "magnetic_order": "antiferromagnetic"}, "notes_on_the_results": {"notes": ["By Löwdin's projections, Re's d orbitals hold 5.40 electrons, and dxy + dx²−y² − (dxz + dyz)/2 − dz² is +0.01, with z along the axis of Vzz. These counts move charge from anions to cations, so they compare only between sites with like neighbours, and to about 0.03 electron. A positive imbalance makes Vzz more positive, but uneven p orbitals, which aren't counted, often outweigh it."]}, "run_times": {"this_property": ["r²SCAN+rVV10 single point with electric field gradients (18 atoms, 108 k-points, spin-polarised, 800 eV cutoff): 3.1 min on 16 vCPUs (Intel Xeon).", "r²SCAN+rVV10 single point (18 atoms, 108 k-points, spin-polarised): 56 s on 16 vCPUs (Intel Xeon).", "Together these used 64 vCPU-minutes."]}}